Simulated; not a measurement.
{"material": "amorphous Ge₃₄Sb₂₀Te₃₀S₁₆", "family": "selector and phase-change alloys", "design": {"base": "Ge", "second": "Te", "second_percent": 30, "third": "Sb", "third_percent": 20, "fourth": "S", "fourth_percent": 16}, "nominal_atomic_percent": {"Ge": 34.0, "S": 16.0, "Sb": 20.0, "Te": 30.0}, "method": "One cell of this glass, which learned potentials quenched from the melt and DFT then relaxed. One cell's values scatter about the glass's. The melts were cooled under a load, which was chosen to bring six trial glasses near their measured densities. So fast a quench leaves more disorder than a real glass has, and the composition may really crystallise or unmix. VASP then calculated the cells in r²SCAN+rVV10 at one k-point, without spin. A cell counts as relaxed if no force is over 0.15 eV/Å. A learned potential proposes how the ions follow a strain or a field, and directions in which it slides are pinned. That can leave one cell's modulus a fifth too high. The moduli are Voigt's averages, an upper bound. Neighbours are counted within 0.4 Å of the sum of their covalent radii but not across four-membered rings, and their means are over the atoms. The mean bond length averages each kind of bond's median. The formation energy is from the elements' crystals and molecules, whose runs had their own cutoff and k-meshes, with no correction. The electrons' responses are plain r²SCAN's. The spectrum is of independent electrons on a finer mesh, with the empty bands raised by HSE06's shift. Tauc's line is fitted where α is 100,000 to 400,000 per cm. The index is at 1550 nm, from that spectrum alone. The index leaves out the defects' absorption, below the Tauc gap or under 0.25 eV in r²SCAN. A nearly gapless cell's index can be a fifth from the others'.", "check_against_measurements": {"summary": "Against measurements on chalcogenide films and glasses, this method's mean error, and its root-mean-square error in a change, were: density 3% low and 4% (32 cases, and 1 with no value); Young's modulus 14% low and 20% (32 cases); index 7% high and 11% (18 cases); dielectric constant κ 4% high and 24% (8 cases, and 2 with no value); Tauc gap 22% low and 29% (27 cases). Over amorphous materials of all sorts, they were 1% high and 2% for 50 bond lengths, and 1% high and 13% for 53 coordination numbers. Between like materials the Tauc gap did no better than predicting no change. There were too few cases to judge dielectric constant κ. No formation energy or thermal conductivity was compared.", "properties": {"density": {"bar": "met", "least_change_taken_as_resolved": "10%"}, "Young's modulus": {"bar": "missed, with an error in a change of 20%, against a bar of 13% and 44% for predicting no change", "least_change_taken_as_resolved": "22%"}, "refractive index": {"bar": "missed, with an error in a change of 11%, against a bar of 3.5% and 22% for predicting no change", "least_change_taken_as_resolved": "13%"}, "mean bond length": {"bar": "missed, with an error in a change of 2.7% among films, against a bar of 2% and 22% for predicting no change", "least_change_taken_as_resolved": "4%"}, "mean coordination number": {"bar": "missed, with an error in a change of 13% (15% among films), against a bar of 10% and 69% for predicting no change", "least_change_taken_as_resolved": "17%"}}, "failed": {"Tauc gap, between like materials": "an error in a change of 29%, against a bar of 9% and 24% for predicting no change"}}, "atoms_in_the_cell": {"Ge": 34, "S": 16, "Sb": 20, "Te": 30}, "density_g_per_cm3": 5.211, "youngs_modulus_gpa": 30.388, "mean_coordination": 2.94, "mean_bond_length_angstrom": 2.653, "formation_energy_ev_per_atom": -0.001, "bulk_modulus_gpa": 23.765, "shear_modulus_gpa": 11.807, "failures": [], "structure_from_the_learned_potential": {"cubic_cell_side_angstrom": 14.318, "positions_angstrom": {"Ge": [[13.49, 1.216, 8.971], [2.788, 13.183, 13.77], [4.921, 6.472, 2.782], [2.499, 2.223, 12.477], [10.631, 8.152, 11.49], [11.432, 4.568, 0.893], [5.138, 0.502, 6.113], [6.426, 10.121, 4.414], [9.84, 1.314, 1.54], [11.819, 7.972, 7.188], [14.207, 5.032, 5.769], [14.034, 6.771, 7.587], [1.643, 12.358, 10.811], [6.735, 7.557, 4.048], [4.933, 12.129, 0.072], [9.38, 5.114, 7.075], [1.792, 0.279, 1.318], [12.714, 11.845, 7.755], [11.082, 1.798, 9.097], [9.932, 8.076, 4.117], [9.827, 9.3, 0.284], [12.214, 10.21, 5.941], [8.76, 7.685, 12.998], [10.102, 12.325, 2.285], [1.101, 8.901, 7.815], [1.409, 6.295, 2.588], [13.176, 12.68, 14.297], [3.093, 10.46, 7.945], [3.085, 8.788, 13.853], [4.225, 3.976, 9.631], [11.928, 11.162, 3.537], [2.238, 12.669, 6.91], [12.541, 2.249, 4.384], [1.823, 3.67, 2.28]], "S": [[10.886, 13.076, 0.349], [13.929, 0.713, 0.427], [9.293, 14.134, 3.369], [8.547, 6.924, 2.859], [7.986, 0.013, 13.444], [3.581, 0.041, 7.702], [3.272, 0.03, 11.89], [13.763, 5.822, 3.711], [1.46, 11.543, 13.004], [12.429, 3.61, 6.206], [10.892, 6.557, 5.566], [11.045, 3.077, 2.84], [7.87, 2.625, 1.685], [7.905, 0.747, 9.848], [4.483, 3.226, 11.838], [2.944, 2.211, 0.62]], "Sb": [[7.143, 11.274, 8.252], [14.019, 13.992, 6.847], [5.714, 13.012, 10.161], [1.182, 3.016, 9.019], [10.444, 3.899, 10.659], [13.789, 2.184, 12.71], [7.851, 2.78, 11.321], [0.821, 1.646, 3.992], [6.345, 1.485, 0.216], [11.545, 14.17, 5.095], [3.781, 0.334, 3.708], [0.218, 8.027, 12.57], [6.254, 2.596, 7.348], [9.61, 0.649, 7.124], [4.701, 4.772, 6.242], [7.077, 12.127, 12.671], [1.741, 5.581, 12.313], [1.873, 3.28, 6.169], [5.68, 6.097, 12.209], [10.299, 14.249, 10.829]], "Te": [[0.425, 9.704, 5.406], [8.135, 5.358, 13.844], [8.969, 10.037, 5.511], [6.626, 8.796, 12.007], [6.94, 4.885, 9.634], [12.203, 6.458, 12.687], [5.281, 9.39, 6.99], [3.7, 6.155, 0.15], [2.985, 12.122, 4.463], [13.755, 5.167, 9.632], [4.855, 3.925, 3.567], [11.064, 10.5, 12.596], [5.95, 13.581, 2.065], [10.321, 12.262, 8.781], [13.424, 13.947, 11.111], [3.407, 6.561, 10.145], [3.041, 7.509, 4.305], [8.116, 10.789, 1.582], [0.743, 8.567, 0.979], [8.489, 2.914, 5.569], [10.931, 2.539, 13.24], [14.145, 4.337, 0.439], [9.853, 8.024, 8.992], [3.893, 10.649, 10.434], [14.099, 12.112, 2.497], [11.714, 8.736, 2.259], [7.121, 6.501, 6.493], [7.052, 13.005, 6.026], [13.915, 10.283, 9.548], [4.458, 10.014, 1.467]]}}, "structure_relaxed_by_dft": {"cubic_cell_side_angstrom": 14.336, "positions_angstrom": {"Ge": [[13.6, 0.948, 8.896], [2.732, 13.227, 13.739], [4.849, 6.566, 2.777], [2.589, 2.278, 12.627], [10.528, 8.195, 11.574], [11.587, 4.69, 0.778], [5.058, 0.501, 6.065], [6.47, 10.101, 4.379], [10.046, 1.495, 1.496], [11.689, 7.95, 7.382], [14.188, 5.123, 5.825], [13.896, 6.66, 7.799], [1.581, 12.273, 10.682], [6.695, 7.549, 4.069], [4.909, 12.203, 0.044], [9.28, 5.103, 7.219], [1.744, 0.235, 1.311], [12.672, 11.634, 7.792], [11.213, 1.669, 9.033], [9.949, 8.054, 4.204], [9.799, 9.3, 0.395], [12.114, 10.04, 5.97], [8.654, 7.72, 13.115], [10.215, 12.376, 2.251], [1.107, 8.752, 7.893], [1.418, 6.39, 2.622], [13.23, 12.855, 14.283], [3.029, 10.418, 7.917], [3.105, 8.834, 13.767], [4.335, 3.95, 9.615], [12.008, 11.187, 3.561], [2.257, 12.615, 6.849], [12.559, 2.307, 4.358], [2.018, 3.68, 2.35]], "S": [[10.919, 13.129, 0.284], [13.918, 0.841, 0.443], [9.427, 14.258, 3.37], [8.551, 6.897, 2.93], [8.052, 0.034, 13.499], [3.503, 0.008, 7.652], [3.308, 0.164, 11.954], [13.755, 5.916, 3.771], [1.472, 11.544, 12.919], [12.479, 3.607, 6.21], [10.84, 6.515, 5.692], [11.106, 3.267, 2.848], [8.004, 2.654, 1.702], [7.892, 0.733, 9.822], [4.563, 3.276, 11.861], [3.042, 2.107, 0.702]], "Sb": [[7.106, 11.368, 8.263], [14.063, 13.68, 6.792], [5.734, 13.165, 10.183], [1.324, 2.682, 8.917], [10.528, 3.866, 10.432], [13.933, 2.343, 12.718], [7.971, 2.734, 11.293], [0.851, 1.649, 4.058], [6.444, 1.53, 0.248], [11.432, 14.242, 4.995], [3.707, 0.241, 3.686], [0.248, 8.137, 12.499], [6.102, 2.592, 7.397], [9.567, 0.633, 7.146], [4.604, 4.793, 6.202], [7.098, 12.213, 12.684], [1.74, 5.65, 12.171], [1.847, 3.35, 6.13], [5.619, 6.125, 12.191], [10.482, 14.189, 10.884]], "Te": [[0.367, 9.645, 5.505], [7.953, 5.409, 13.935], [8.951, 10.065, 5.526], [6.549, 8.862, 12.076], [7.007, 4.873, 9.639], [12.271, 6.503, 12.491], [5.251, 9.449, 6.938], [3.64, 6.151, 0.054], [3.006, 11.975, 4.423], [13.908, 4.812, 9.679], [4.921, 3.927, 3.554], [10.968, 10.533, 12.683], [5.967, 13.637, 2.096], [10.328, 12.157, 8.887], [13.437, 13.943, 11.214], [3.386, 6.559, 9.982], [3.03, 7.537, 4.475], [8.127, 10.903, 1.63], [0.736, 8.693, 0.859], [8.44, 2.903, 5.691], [10.994, 2.671, 13.118], [14.288, 4.431, 0.44], [9.644, 7.919, 9.149], [3.902, 10.699, 10.366], [14.1, 12.283, 2.486], [11.723, 8.748, 2.268], [7.045, 6.525, 6.559], [6.996, 13.04, 6.005], [13.986, 10.227, 9.677], [4.438, 10.058, 1.429]]}}, "run_times": ["melt and quench on a learned NEP in LAMMPS, and an anneal on PET-MAD-S 1.6, 6 runs (100 atoms): 1,198 to 1,235 s each on 4 vCPUs (AMD EPYC).", "r²SCAN+rVV10 relaxation in VASP, 6 runs (100 atoms): 806 to 2,701 s each on 16 vCPUs (AMD EPYC, Intel Xeon).", "r²SCAN response to a field in VASP, 2 runs (100 atoms): 3,920 to 4,290 s each on 16 vCPUs (AMD EPYC).", "r²SCAN+rVV10 force constants in VASP, 2 runs (100 atoms): 721 to 986 s each on 16 vCPUs (AMD EPYC).", "r²SCAN+rVV10 elastic constants in VASP, 6 runs (100 atoms): 1,183 to 1,726 s each on 16 vCPUs (AMD EPYC).", "HSE06 levels in VASP, 4 runs (100 atoms): 184 to 265 s each on 16 vCPUs (AMD EPYC).", "r²SCAN optical spectrum in VASP, 4 runs (100 atoms): 748 to 874 s each on 16 vCPUs (AMD EPYC).", "r²SCAN response to a field in VASP, with no result, 2 runs: 172 to 7,608 s each on 16 vCPUs (AMD EPYC)."]}